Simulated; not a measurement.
{"formula": "MgPd2As", "space_group": "Pnma", "property": "optical response and colour of a metal", "method": {"name": "r²SCAN", "program": "dft", "known_error": "In our tests on 21 metals, its reflectance near 633 nm missed the measured one by 4 percentage points in the median, but by 19 to 28 in copper, TiN and AuAl₂, and in an earlier test by 38 in VN."}, "notes": ["The spectrum is that of independent particles, without local fields or spin–orbit coupling. The free electrons' damping isn't calculated, but taken as 0.1 eV. The transitions between bands are smeared by 0.1 eV, and their lifetimes, which would smooth peaks and dips, are left out.", "A reflectance is a flat surface's at normal incidence, and the colour is that of its mirror reflection in daylight. They and ε are means over polarisations. The film is free-standing and has that mean ε, and the sunlight is AM1.5G. The sphere is far smaller than the wavelength, and a value for a range is a mean over photon energy.", "The lowest plasmon is taken as the first energy at which ε₁ rises through zero with an ε₂ under 2, or under 5 if that zero is sharp. The strongest peak of energy loss can lie far higher. Over 8 eV ε₁ often grazes zero, so the plasmon can be many eV wide, and another zero could have counted. Its energy hasn't been tested against measurement."], "structure": {"cell": {"a": 6.653, "b": 7.117, "c": 5.626}, "sites": [["Mg", "4c", 0.0166, 0.25, 0.1552], ["Pd", "8d", 0.2013, 0.0486, 0.5711], ["As", "4c", 0.3743, 0.25, 0.8683]], "relaxed_in": "r²SCAN", "starting_structure": "a calculated one from the Alexandria database"}, "values": {"unscreened_plasma_energy_of_free_electrons_eV": 2.84, "least_unscreened_plasma_energy_over_polarisations_eV": 2.16, "polarisation_of_plasmon_and_onset": "along b", "lowest_plasmon_eV": 16.04, "interband_onset_eV": null, "reflectance_percent": {"450 nm": 46, "550 nm": 44, "633 nm": 44, "650 nm": 44}, "permittivity_at_633_nm": {"ε1": 3.5, "ε2": 14}, "interband_ε2": {"0.5 eV": 60, "0.75 eV": 32, "1 eV": 25, "1.25 eV": 23, "1.5 eV": 17, "2 eV": 14, "3 eV": 12, "5 eV": 6.8}, "colour_CIELAB": {"L*": 73, "a*": 0, "b*": -2, "C*": 2}, "sunlight_absorbed_by_an_opaque_piece_percent": 48, "daylight_through_a_10_nm_film_percent": 31, "width_of_hyperbolic_range_eV": 0.0, "absorption_of_a_small_sphere_in_water_um2_per_um3": {"400 to 700 nm": 17, "700 to 1350 nm": 7.2}, "mean_interband_ε2_from_800_to_2500_nm": 29}, "ground_state": {"method": "r²SCAN", "program": "dft", "energy_above_hull_meV_per_atom": 15, "magnetic_order": "none"}, "notes_on_the_results": {"notes": ["The free electrons' plasma energy is 2.84 eV (2.2 along a, 3.4 along b and 2.8 along c). The plasmon is given for light polarised along b, where the crystal conducts best. That polarisation's ε₁ first rises through zero at 1.75 eV, but with an ε₂ of 14 that is too damped to count as a plasmon. The lowest zero that is sharp, or has little loss, is the plasmon at 16.04 eV.", "For light polarised along b, the ε₂ of the transitions between bands is already over 1 at 0.3 eV, the lowest energy that is looked at, so no onset is given. A clear window, in which it stays under 1 just above the plasmon, is looked for only where the plasmon lies under 5 eV.", "At 633 nm, depending on the polarisation, it reflects 48% along a, 44% along b and 39% along c, a contrast of 9 points.", "The absorption of a small sphere of it in water has no strong, clear peak between 0.5 and 5 eV, but rises to 64 μm² per μm³ by 5 eV. The sphere's plasmon needs ε₁ near −3.5 and a small ε₂.", "From 3.57 eV to 5.25 eV, ε₁ is negative for one polarisation and positive for another, and that is the widest of several such stretches. But to count as hyperbolic it has to be larger in size than ε₂ in both, and no such range is 0.05 eV wide. Within that stretch it comes nearest at 4.15 eV, where ε is 1.0 + 8.2i along a, −1.4 + 11i along b and 0.67 + 8.5i along c."]}, "run_times": {"this_property": ["r²SCAN single point with independent-particle optics (16 atoms, 240 k-points, 120-point k-mesh for the optics, 244 bands, k·p interpolation between the k-points): 60 s on 16 vCPUs (AMD EPYC)."]}}